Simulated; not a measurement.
{"formula": "Cu3Ag2Al8", "space_group": "Cmmm", "property": "optical response and colour of a metal", "method": {"name": "r²SCAN", "program": "dft", "known_error": "In our tests on 21 metals, its reflectance near 633 nm missed the measured one by 4 percentage points in the median, but by 19 to 28 in copper, TiN and AuAl₂, and in an earlier test by 38 in VN."}, "notes": ["The spectrum is that of independent particles, without local fields or spin–orbit coupling. The free electrons' damping isn't calculated, but taken as 0.1 eV. The transitions between bands are smeared by 0.1 eV, and their lifetimes, which would smooth peaks and dips, are left out.", "A reflectance is a flat surface's at normal incidence, and the colour is that of its mirror reflection in daylight. They and ε are means over polarisations. The film is free-standing and has that mean ε, and the sunlight is AM1.5G. The sphere is far smaller than the wavelength, and a value for a range is a mean over photon energy.", "r²SCAN puts the filled d bands of Cu too high, so any transitions from them begin too low, in a true metal by some tenths of an eV.", "The lowest plasmon is taken as the first energy at which ε₁ rises through zero with an ε₂ under 2, or under 5 if that zero is sharp. The strongest peak of energy loss can lie far higher. Over 8 eV ε₁ often grazes zero, so the plasmon can be many eV wide, and another zero could have counted. Its energy hasn't been tested against measurement."], "structure": {"cell": {"a": 8.273, "b": 12.216, "c": 4.139}, "sites": [["Cu", "2a", 0, 0, 0], ["Cu", "4h", 0.2487, 0, 0.5], ["Ag", "4i", 0, 0.252, 0], ["Al", "4j", 0, 0.1246, 0.5], ["Al", "4j", 0, 0.3846, 0.5], ["Al", "8p", 0.244, 0.3808, 0]], "relaxed_in": "r²SCAN", "starting_structure": "a calculated one from the Alexandria database"}, "values": {"unscreened_plasma_energy_of_free_electrons_eV": 6.56, "least_unscreened_plasma_energy_over_polarisations_eV": 5.91, "polarisation_of_plasmon_and_onset": "along c", "lowest_plasmon_eV": 15.19, "interband_onset_eV": null, "reflectance_percent": {"450 nm": 66, "550 nm": 60, "633 nm": 51, "650 nm": 49}, "permittivity_at_633_nm": {"ε1": 13, "ε2": 23}, "interband_ε2": {"0.5 eV": 42, "0.75 eV": 20, "1 eV": 15, "1.25 eV": 10, "1.5 eV": 10, "2 eV": 25, "3 eV": 22, "5 eV": 4.3}, "colour_CIELAB": {"L*": 81, "a*": -3, "b*": -6, "C*": 6}, "sunlight_absorbed_by_an_opaque_piece_percent": 35, "daylight_through_a_10_nm_film_percent": 13, "width_of_hyperbolic_range_eV": 0.0, "absorption_of_a_small_sphere_in_water_um2_per_um3": {"400 to 700 nm": 8.7, "700 to 1350 nm": 7.3}, "mean_interband_ε2_from_800_to_2500_nm": 16}, "ground_state": {"method": "r²SCAN", "program": "dft", "energy_above_hull_meV_per_atom": 68, "magnetic_order": "none"}, "notes_on_the_results": {"notes": ["The free electrons' plasma energy is 6.56 eV (6.7 along a, 5.9 along b and 7.0 along c). The plasmon is given for light polarised along c, where the crystal conducts best. That polarisation's ε₁ first rises through zero at 1.56 eV, but with an ε₂ of 11 that is too damped to count as a plasmon. The lowest zero that is sharp, or has little loss, is the plasmon at 15.19 eV.", "Up to 8 eV, the mean ε₂ of the transitions between bands has a local peak of 32 at 2.3 eV. For light polarised along c, the ε₂ of the transitions between bands is already over 1 at 0.3 eV, the lowest energy that is looked at, so no onset is given. A clear window, in which it stays under 1 just above the plasmon, is looked for only where the plasmon lies under 5 eV.", "At 633 nm, depending on the polarisation, it reflects 50% along a, 55% along b and 49% along c, a contrast of 5 points by the unrounded values.", "Between 0.5 and 5 eV, a small sphere of it in water absorbs with its most prominent peak at 1.47 eV, where its cross-section for each volume is 15 μm² per μm³ and ε is −3.3 + 8.8i for the polarisation that absorbs most. By 5 eV that cross-section has risen further, to 101. The sphere's plasmon needs ε₁ near −3.5 and a small ε₂.", "From 2.21 eV to 2.41 eV, ε₁ is negative for one polarisation and positive for another. But to count as hyperbolic it has to be larger in size than ε₂ in both, and no such range is 0.05 eV wide. Within that stretch it comes nearest at 2.28 eV, where ε is 2.4 + 33i along a, −1.0 + 30i along b and 2.3 + 34i along c."]}, "run_times": {"this_property": ["r²SCAN single point with independent-particle optics (13 atoms, 324 k-points, 124 bands, k·p interpolation between the k-points): 1.9 min on 4 vCPUs (AMD EPYC)."]}}